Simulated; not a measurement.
{"formula": "ScPt5Al2", "space_group": "I4/mmm", "property": "relaxed structure and formation energy", "method": {"name": "r²SCAN", "program": "our DFT code", "known_error": "On alloys and other crystals with few anions or none in our tests, it missed measured formation enthalpies by 0.05 eV per atom and volumes by 1.5% on average. Its competing phases and elements may have used one too. Put on one zero, their energies agreed within 0.13 meV per atom in nine of ten, but about one magnetic run in fifty ended in another state."}, "notes": ["A learned potential took the relaxation's first steps, and DFT finished it. No distortion of lower symmetry was looked for, except any that an order of spins or orbitals brings, so the crystal may be unstable against one.", "The values with spin–orbit coupling rest on a further run, with no atom moved. All the others leave it out. In our tests on six compounds, our DFT code and VASP differed by 0.01 eV per atom on average in the coupling's effect on the formation energy.", "The hull is built from a list of measured and predicted phases of these elements, in the same method. Most of those were relaxed by a learned potential and then loosely by DFT, which in a few left the potential's cell as it was.", "In our tests the cohesive energies of 22 transition metals missed by 0.4 eV per atom on average, and a compound carries its elements' errors in proportion.", "The states at the Fermi level are averaged over about 0.1 eV.", "A label such as Pt1 counts that element's sites, in the structure's order.", "The formation energy is relative to hcp Sc (ferromagnetic in r²SCAN, unlike the real metal; the moments lower that metal by about 40 meV per Sc atom), fcc Pt and fcc Al.", "Our list of phases has no other structure of this formula, so none was compared."], "values": {"formation_energy_eV_per_atom": -1.143, "energy_above_hull_meV_per_atom": 0, "cohesive_energy_eV_per_atom": 6.1, "band_gap_eV": 0.0, "states_at_fermi_level_per_eV_per_atom": 0.18, "unenhanced_sommerfeld_coefficient_mJ_per_K2_per_mol_of_atoms": 0.41, "density_g_per_cm3": 14.81, "volume_Å3_per_atom": 15.05, "magnetic_order": "none", "formation_energy_with_spin_orbit_eV_per_atom": -1.106, "band_gap_with_spin_orbit_eV": 0.0, "states_at_fermi_level_with_spin_orbit_per_eV_per_atom": 0.18, "dimensions_of_bonding": 3, "is_polar": false, "nearest_neighbours_Å": {"Pt–Al": 2.58, "Sc–Pt": 2.85}, "neighbours": {"Sc": "12 Pt (4 at 2.85 and 8 at 2.89 Å) [cuboctahedron]", "Pt1": "4 Sc at 2.85 Å and 8 Pt at 2.89 Å [cuboctahedron]", "Pt2": "4 Al (2 at 2.58 and 2 at 2.62 Å), 6 Pt (4 at 2.85 and 2 at 2.89 Å) and 2 Sc at 2.89 Å", "Al": "8 Pt (4 at 2.58 and 4 at 2.62 Å) and 4 Al at 2.85 Å [cuboctahedron]"}, "shortest_distances_of_other_pairs_Å": {"Sc–Al": 3.75}, "lowest_mixture_of_other_formulas": [{"formula": "PtAl", "space_group": "P2_13", "share_of_atoms": 0.5, "formation_energy_eV_per_atom": -1.11, "structure_is_from": "the Materials Project"}, {"formula": "ScPt3", "space_group": "Pm-3m", "share_of_atoms": 0.5, "formation_energy_eV_per_atom": -1.119, "structure_is_from": "the Materials Project"}], "energy_above_that_mixture_meV_per_atom": -29}, "structure": {"cell": {"a": 4.025, "c": 14.864}, "sites": [["Sc", "2a", 0, 0, 0], ["Pt", "2b", 0, 0, 0.5], ["Pt", "8g", 0, 0.5, 0.1393], ["Al", "4e", 0, 0, 0.2522]], "relaxed_in": "r²SCAN", "before_relaxation": {"source": "a calculated one, made by putting other elements into a structure from the Materials Project or the Crystallography Open Database and relaxing it with the learned potential PET-OMat", "space_group": "I4/mmm", "cell": {"a": 4.053, "c": 14.958}, "sites": [["Sc", "2a", 0, 0, 0], ["Pt", "2b", 0, 0, 0.5], ["Pt", "8g", 0, 0.5, 0.1389], ["Al", "4e", 0, 0, 0.2521]]}}, "notes_on_the_results": {"notes": ["The relaxed crystal is itself among the listed phases, one built by analogy with a form of LuPd₅Al₂.", "No lower state came from starting with parallel spins."]}, "run_times": {"relaxation_and_ground_state": ["Our DFT code, r²SCAN single point, 5 runs (8 atoms): from 7 s (288 k-points, light settings) to 18 s (288 k-points, spin-polarised, light settings) on 4 vCPUs (AMD EPYC), summing to 56 s.", "Our DFT code, r²SCAN relaxation (8 atoms, 400 k-points, 4 steps): 16 s on 4 vCPUs (AMD EPYC).", "Our DFT code, r²SCAN relaxation (8 atoms, 800 k-points, 4 steps): 11 s on 16 vCPUs (AMD EPYC).", "Our DFT code, r²SCAN single point with band energies (8 atoms, 400 k-points, bands at 172 k-points): 17 s on 4 vCPUs (AMD EPYC).", "Our DFT code, r²SCAN single point with density of states (8 atoms, 147 k-points, 1,176-point k-mesh for the density of states): 13 s on 4 vCPUs (AMD EPYC).", "Our DFT code, r²SCAN+SOC single point with density of states (8 atoms, 147 k-points, 1,176-point k-mesh for the density of states): 13 s on 16 vCPUs (AMD EPYC).", "Together these used 13 vCPU-minutes."]}}